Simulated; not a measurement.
{"formula": "NiIr2Se5", "space_group": "Cmcm", "property": "orbital make-up of the electronic states", "method": {"name": "r²SCAN+rVV10, with Löwdin's projections of the states", "program": "our DFT code", "known_error": "In our tests on 61 crystals, our DFT code and VASP agreed within 0.05 eV on a centre and 1 point on a share nine times in ten, but another choice of orbitals often changes a share by 10 to 60% of itself, and typically moves a centre by 0.1 eV, or by 0.3 for an early metal's d and 0.7 for a metal's p."}, "notes": ["Our DFT code projects the states on free atoms' orbitals, made orthogonal by Löwdin's method, and our own script averages over energy, so counts and shares are approximate.", "A shell's centre is the mean energy of the middle 80% of its filled states, over all its element's atoms, and its marks are the means around their 10% and 90% points. Its count includes its share of the bonds, so a formally empty shell has one too.", "Energies are from the Fermi level, and states are counted down to −12 eV, or −17 for Se 4p. A shell may have gaps between its marks, so its centre is a mean and needn't be a level. Weight in a distant band can pull a mark far out, and the centre too.", "Densities of states are of both spins, and are converged to about 5%, except beside narrow peaks and in dips. Those at the Fermi level are averaged over about 0.1 eV, so beside a steep edge they take in its tail.", "The rest of the states lies in shells that aren't named, such as most elements' outer s, or in no orbital, as between the atoms. Most metals' empty p shells aren't projected on, so their neighbours' counts and shares take in part of that weight.", "These states are calculated without spin–orbit coupling, which would split Ir 5d and Se 4p.", "The remaining notes are on the crystal's structure and ground state.", "Without a U, r²SCAN+rVV10 can turn an insulating sulfide or selenide with moments into a metal, as r²SCAN did GaV₄S₈ in our tests, though most such metals had no gap in HSE06 either.", "r²SCAN+rVV10 can give a metal moments that are too large, or that the real one lacks, and can choose the wrong order."], "values": {"filled_shells": {"Ni 3d": {"electrons_per_atom": 8.6, "centre_eV": -2.74, "lower_mark_eV": -4.6, "upper_mark_eV": -0.9}, "Ir 5d": {"electrons_per_atom": 7.6, "centre_eV": -3.28, "lower_mark_eV": -5.7, "upper_mark_eV": -1.0}, "Se 4p": {"electrons_per_atom": 4.3, "centre_eV": -3.88, "lower_mark_eV": -6.3, "upper_mark_eV": -1.0}}, "states_at_the_fermi_level_per_eV_per_atom": 0.48, "mean_states_per_eV_per_atom_in_ranges_from_the_fermi_level": {"−1.5 to 0 eV": 0.74, "−0.3 to 0 eV": 0.35, "0 to 0.3 eV": 0.57, "0 to 1.5 eV": 0.34}, "shares_at_the_fermi_level_percent": {"Se 4p": 41, "Ni 3d": 33, "Ir 5d": 24, "the rest": 2}, "states_at_the_fermi_level_per_eV_per_atom_of_its_element": {"Ni 3d": 1.25, "Ir 5d": 0.47, "Se 4p": 0.31}}, "structure": {"cell": {"a": 3.601, "b": 12.258, "c": 15.158}, "sites": [["Ni", "4c", 0, 0.2024, 0.25], ["Ir", "8f", 0, 0.2814, 0.6057], ["Se", "4c", 0, 0.8278, 0.25], ["Se", "8f", 0, 0.0834, 0.1384], ["Se", "8f", 0, 0.3428, 0.0514]], "relaxed_in": "r²SCAN+rVV10", "starting_structure": "a calculated one from the Open Quantum Materials Database"}, "ground_state": {"method": "r²SCAN+rVV10", "program": "our DFT code", "energy_above_hull_meV_per_atom": 120, "magnetic_order": "antiferromagnetic"}, "notes_on_the_results": {"notes": ["Within 1.5 eV of the Fermi level the density of states, per eV and atom and averaged over about 0.1 eV, is highest (1.13) at −1.20 eV. Unaveraged, it is under 0.002, as in a gap or a very light band, from about +1.02 to +1.42 eV.", "The remaining notes are on the crystal's structure and ground state.", "Spin–orbit coupling takes the ground state's density of states at the Fermi level from 0.48 to 0.60 per eV per atom."]}, "run_times": {"this_property": ["Our DFT code, r²SCAN+rVV10 single point with density of states (16 atoms, 300 k-points, 1,805-point k-mesh for the density of states, spin-polarised): 8.5 min on 16 vCPUs (AMD EPYC)."]}}